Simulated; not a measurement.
{"formula": "LiSrGdS3", "space_group": "C2/m", "property": "relaxed structure and formation energy", "method": {"name": "r²SCAN", "program": "dft", "known_error": "On compounds other than oxides and halides in our tests, it missed measured formation enthalpies by 0.06 eV per atom and volumes by 1.6% on average. Its competing phases and elements may have used any of our builds. Put on one zero, their energies agreed within 0.13 meV per atom in nine of ten, but about one magnetic run in fifty ended in another state."}, "notes": ["A learned potential took the relaxation's first steps, and DFT finished it. No distortion of lower symmetry was looked for, except any that an order of spins or orbitals brings, so the crystal may be unstable against one.", "The hull is built from a list of measured and predicted phases of these elements, in the same method. Most of those were relaxed by a learned potential and then loosely by DFT, which in a few left the potential's cell as it was.", "A label such as S1 counts that element's sites, in the structure's order.", "Our list of phases has no other structure of this formula, so none was compared.", "The gap in r²SCAN is typically 20 to 30% too narrow, by our tests.", "r²SCAN can choose the wrong magnetic order, or give one to a crystal that really has none."], "values": {"formation_energy_eV_per_atom": -2.205, "energy_above_hull_meV_per_atom": 0, "cohesive_energy_eV_per_atom": 4.91, "band_gap_eV": 2.02, "gap_is_direct": false, "least_direct_gap_eV": 2.2, "density_g_per_cm3": 4.19, "volume_Å3_per_atom": 22.97, "magnetic_order": "antiferromagnetic", "kind_of_order_is_decided_in_this_method": true, "net_moment_μB_per_formula_unit": 0.0, "dimensions_of_bonding": 3, "is_polar": false, "nearest_neighbours_Å": {"Li–S": 2.5, "Gd–S": 2.73, "Sr–S": 2.97}, "neighbours": {"Li": "5 S at 2.50 to 2.91 Å [distorted LiS₅ trigonal bipyramid]", "Sr": "7 S at 2.97 to 3.17 Å", "Gd": "6 S (2 at 2.73, 1 at 2.74 and 3 at 2.78 Å) [GdS₆ octahedron, angles 86 to 94°]", "S1": "2 Li at 2.50 Å (180° apart) and 4 Sr at 2.97 Å", "S2": "4 Li at 2.61 Å and 2 Gd at 2.74 Å", "S3": "1 Li at 2.76 Å, 3 Gd at 2.78 Å and 2 Sr at 3.10 Å", "S4": "2 Gd at 2.73 Å, 1 Li at 2.91 Å and 3 Sr (2 at 3.08 and 1 at 3.17 Å)"}, "shortest_distances_of_other_pairs_Å": {"Li–Li": 3.35, "Li–Gd": 3.76, "Li–Sr": 3.88, "Sr–Sr": 3.99, "Gd–Gd": 3.99}, "lowest_mixture_of_other_formulas": [{"formula": "LiGdS2", "space_group": "R-3m", "share_of_atoms": 0.667, "formation_energy_eV_per_atom": -2.071, "structure_is_from": "the Materials Project"}, {"formula": "SrS", "space_group": "Fm-3m", "share_of_atoms": 0.333, "formation_energy_eV_per_atom": -2.464, "structure_is_from": "the Materials Project"}], "energy_above_that_mixture_meV_per_atom": -3}, "structure": {"cell": {"a": 17.068, "b": 3.995, "c": 8.344, "beta": 104.28}, "sites": [["Li", "4i", -0.0003, 0, 0.7006], ["Sr", "4i", 0.3667, 0, 0.9348], ["Gd", "4i", 0.3344, 0, 0.4103], ["S", "2a", 0, 0, 0], ["S", "2d", 0, 0.5, 0.5], ["S", "4i", 0.1669, 0, 0.3581], ["S", "4i", 0.1751, 0, 0.8175]], "relaxed_in": "r²SCAN", "before_relaxation": {"source": "a calculated one from the Open Quantum Materials Database", "space_group": "C2/m", "cell": {"a": 17.051, "b": 3.995, "c": 8.34, "beta": 104.41}, "sites": [["Li", "4i", 0.0027, 0, 0.7012], ["Sr", "4i", 0.3671, 0, 0.9358], ["Gd", "4i", 0.3344, 0, 0.4115], ["S", "2a", 0, 0, 0], ["S", "2d", 0, 0.5, 0.5], ["S", "4i", 0.1666, 0, 0.3568], ["S", "4i", 0.1745, 0, 0.8163]]}}, "notes_on_the_results": {"notes": ["Through its 5 S, Li shares edges with 1 Li, 4 Sr and 4 Gd, and corners with 5 Li (Li–S–Li 100 to 180°), 1 Sr and 1 Gd. Through its 7 S, Sr shares faces with 2 Sr, edges with 4 Li, 3 Sr and 4 Gd, and corners with 1 Li, 2 Sr and 4 Gd. Through its 6 S, Gd shares edges with 4 Li, 4 Sr and 4 Gd, and corners with 1 Li, 4 Sr and 1 Gd (Gd–S–Gd 180°).", "The formation energy is relative to bcc Li, fcc Sr (ferromagnetic in r²SCAN, unlike the real metal; the moments lower that metal by about 8 meV per Sr atom), ferromagnetic hcp Gd and orthorhombic S₈.", "The band gap is indirect, from the zone-boundary point k = (1, 0, −0.5) to the zone-boundary point k = (1, 0, 0). The least direct gap lies at the zone-boundary point k = (1, 0, 0). Here k is in the reciprocal axes of the conventional cell."]}, "run_times": {"relaxation_and_ground_state": ["The learned potential PET-OMat, first guess at the structure, which DFT may not use (12 atoms): 8 s on 4 vCPUs (AMD EPYC).", "r²SCAN single point, 11 runs (spin-polarised): from 13 s (12 atoms, 24 k-points, light settings) to 35 s (24 atoms, 12 k-points, light settings) on 4 vCPUs (Intel Xeon), summing to 3.9 min.", "r²SCAN single point, 4 runs (spin-polarised): from 6 s (24 atoms, 18 k-points, light settings) to 21 s (12 atoms, 160 k-points) on 16 vCPUs, summing to 53 s.", "r²SCAN relaxation (12 atoms, 36 k-points, spin-polarised, 6 steps): 9 s on 16 vCPUs (AMD EPYC).", "r²SCAN single point with band energies, 2 runs (12 atoms, 160 k-points, spin-polarised): 20 s (bands at 60 k-points) and 33 s (bands at 10 k-points) on 16 vCPUs.", "Together these used 47 vCPU-minutes."]}}